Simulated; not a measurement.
{"formula": "K3B6O10Cl", "space_group": "R3m", "property": "relaxed structure and ground state", "method": {"name": "r²SCAN0", "program": "dft", "in_general": "The crystal is relaxed with density functional theory in a plane-wave PAW code, using r²SCAN0, a hybrid of r²SCAN with a quarter of exact exchange, with spin. DFT starts from a learned potential's guess (PET-MAD or PET-OMat) where that lies near the starting structure, and from the starting structure too where the guess goes far. A few collinear magnetic orders are tried wherever a moment survives, and the relaxation keeps the starting symmetry unless such an order lowers it. All this is at 0 K, for perfectly ordered crystals, without zero-point energy, spin–orbit coupling, a Hubbard U or long-range dispersion forces. Here r²SCAN relaxes each crystal first and searches its magnetic orders. r²SCAN0 then relaxes it again on a coarser k-mesh, and its energy is corrected to the usual mesh by the change that r²SCAN shows between the two. In HSE06, where we tested it, that leaves an error of about 2 meV per atom in an insulator, and up to 20 in a metal. Where both functionals give a crystal no moments and a gap of over 0.15 eV, and r²SCAN shows that the coarser mesh displaces its structure, that is corrected in the same way."}, "structure": {"cell": {"a": 10.021, "c": 8.831}, "sites": [["K", "9b", 0.1536, 0.8464, 0], ["B", "9b", 0.1506, 0.8494, 0.5532], ["B", "9b", 0.2461, 0.7539, 0.335], ["O", "3a", 0, 0, 0.6603], ["O", "9b", 0.2226, 0.7774, 0.4917], ["O", "18c", 0.0997, 0.4324, 0.2567], ["Cl", "3a", 0, 0, 0.2098]], "relaxed_in": "r²SCAN0", "starting_structure": "a measured one from the Crystallography Open Database", "before_relaxation": {"space_group": "R3m", "cell": {"a": 10.062, "c": 8.836}, "sites": [["K", "9b", 0.1538, 0.8462, 0], ["B", "9b", 0.1508, 0.8492, 0.5546], ["B", "9b", 0.2459, 0.7541, 0.336], ["O", "3a", 0, 0, 0.6602], ["O", "9b", 0.2232, 0.7768, 0.4936], ["O", "18c", 0.0991, 0.4316, 0.2577], ["Cl", "3a", 0, 0, 0.2112]]}}, "values": {"volume_Å3_per_atom": 12.8, "density_g_per_cm3": 2.45, "formation_energy_eV_per_atom": -2.608, "band_gap_eV": 8.07, "least_direct_gap_eV": 8.07, "magnetic_order": "none"}, "measured": ["Measured at an unlisted temperature: a = 10.062 Å and c = 8.836 Å (Wu et al., Journal of the American Chemical Society, 2011; COD 4106144). The relaxed volume is 0.9% smaller. In the measured cell, the relaxed fractional coordinates put every atom within 0.02 Å of its measured place."], "notes_on_the_results": {"notes": ["Relaxed K₃B₆O₁₀Cl: space group R3m, 20 atoms in the primitive cell, 12.80 Å³ per atom, 2.45 g/cm³", "Neighbours: K has 6 O (2 at 2.76, 2 at 2.77 and 2 at 2.84 Å) and 2 Cl at 3.25 and 3.30 Å. B1 has 3 O (2 at 1.35 and 1 at 1.36 Å). B2 has 4 O (1 at 1.44, 2 at 1.45 and 1 at 1.52 Å). O1 has 3 B at 1.52 Å. O2 and O3 have 2 B at 1.35 to 1.45 Å (125 to 130° apart) and 2 K at 2.76 to 2.84 Å. Cl has 6 K (3 at 3.25 and 3 at 3.30 Å). The shortest K–B distance is 3.12 Å.", "Formation energy: −2.608 eV per atom, from bcc K (space group Im-3m), α-rhombohedral B (space group R-3m), O₂ molecules and Cl₂ molecules.", "Magnetism: no moments.", "r²SCAN had relaxed the crystal to 12.98 Å³ per atom.", "Band gap (r²SCAN0): 8.07 eV, direct, at Γ. On this structure r²SCAN's gap is 6.19 eV, and direct."]}, "run_times": {"this_calculation": ["r²SCAN single point, 4 runs (20 atoms): from 5 s (3×3×3 k-mesh) to 14 s (160 k-points) on 4 vCPUs (AMD EPYC), summing to 46 s.", "r²SCAN relaxation (20 atoms, 54 k-points, 5 steps): 5 s on 16 vCPUs (AMD EPYC).", "r²SCAN0 relaxation (20 atoms, 3×3×3 k-mesh, 6 steps): 29 s on 16 vCPUs (AMD EPYC).", "r²SCAN single point with band energies (20 atoms, 54 k-points, bands at 44 k-points): 9 s on 16 vCPUs (AMD EPYC).", "r²SCAN single point with band energies (20 atoms, 54 k-points, bands at 3 k-points): 12 s on 4 vCPUs (AMD EPYC).", "r²SCAN0 single point (20 atoms, 3×3×3 k-mesh): 12 s on 16 vCPUs (AMD EPYC).", "Together these used 19 vCPU-minutes."]}}